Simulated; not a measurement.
{"material": "amorphous SiO₂/largely crystalline HfO₂ with an oxide layer of 50% Ca and 50% Po", "family": "dipole layers between amorphous silica and largely crystalline hafnia", "design": {"dopant": "Ca", "codopant": "Po", "share": 50}, "added_cations_1e14_per_cm2": {"Ca": 3.63, "Po": 3.63}, "method": "Learned potentials made this structure. NEP89 quenched the two films, and PET-MAD relaxed them, and then, with every mass set to 25 u, melted the middle of the stack at 5000 K, held it at 3200 K for 4.5 ps, cooled it to 1400 K in 9 ps and then to 100 K, and relaxed it. r²SCAN at 500 eV (PAW, Γ point, dipole correction) then relaxed it for up to 12 steps, towards 0.12 eV/Å. Atoms tagged 0 stayed where the potentials put them, and those tagged 2 moved as one body. The undoped stacks' and crystalline oxides' values were calculated beforehand in the DFT code, with the same PAW files. A threshold shift is the vacuum step of a blank, which is the same stack with a layer of HfO₂, less this stack's.", "check_against_measurements": "This method missed its check: for six elements, differences between mean shifts were 0.32 V off, where 0.25 was allowed and predicting no change gives 0.44. That supports a large change's direction, and not its size. The other quantities are unchecked. No measured shift was compared for Ca. No measured shift was compared for Po.", "limits": "There is no silicon channel, gate metal or fixed charge, and the layer was put at the interface by hand. The potentials have no explicit long-range electrostatics. PET-MAD's energies favour large dipoles more than r²SCAN's do, so it probably exaggerates differences between layers. The slab's free faces can set its gap. The melt's height is fixed by an assumed volume for each oxide, which the added thickness mostly repeats.", "note": "This is one small glass. Its step scatters from glass to glass by 0.6 to 1.2 V, depending on the layer, so only the mean of many is a prediction. A state's shares are as the DFT code divides it among the atoms, and another division would give other shares.", "zero_of_the_shifts": "The blank only adds HfO₂ to HfO₂, which should shift nothing, yet its vacuum step lies 0.26 ± 0.05 V from that of the stack with no layer, for an unknown cause. So the zero of these shifts is unsure by about that much, and those from the blank were mostly more negative than the measured ones.", "threshold_shift_of_all_cells_V": {"mean": -0.968, "standard_error": 0.074, "cells": 127, "mean_from_the_stack_with_no_layer": -0.707}, "r2SCAN": {"vacuum_step_hafnia_less_silica_eV": -1.637, "slab_gap_eV": 2.576, "highest_filled_state_shares": {"O": 0.95, "Si": 0.03, "Hf": 0.0, "Ca": 0.02, "Po": 0.0}, "lowest_empty_state_shares": {"O": 0.47, "Si": 0.03, "Hf": 0.03, "Ca": 0.02, "Po": 0.45}, "threshold_shift_V": 0.63, "largest_force_left_eV_per_angstrom": 0.101, "dopants": {"Ca": {"effective_coordination_number": 4.63, "oxygen_bond_angstrom": 2.342, "share_of_its_oxygens_on_Si": 0.5, "share_of_its_oxygens_on_Hf": 0.67}, "Po": {"effective_coordination_number": 3.98, "oxygen_bond_angstrom": 2.126, "share_of_its_oxygens_on_Si": 0.44, "share_of_its_oxygens_on_Hf": 0.62}}, "Si_O_Si_bridges": 41, "oxygens_on_one_Si": 14, "O_O_bonds": 0}, "structure_from_the_learned_potentials": {"cell_angstrom": [10.5, 10.5, 29.0], "elements": "O Si O Si O O O O O O Si O Si O O O O Si O Si O O O Si O O Si O O O O Si Si Si O O Si O Si O O O O O O O Si Si Si O Si O Si Si O Si O O O O Si O Si Si O O O O O O Si O O Hf O O Hf Hf Hf Hf O Hf O O Hf O Hf Hf Hf Hf O Hf O O O Hf O O Hf Hf O O O O O O O O O O O Hf Hf O O O O O Hf O Hf Hf O Hf Hf O O O Hf O O O O O O O Hf O O O O O O O Ca Po O O O Po Po O O O O O Po O O O Ca O Ca Ca", "tags": "01110011101001001010010001100110000011100011000111010000011110111111101121121222211212222111122112211222212212121121222121121112222112111112121111111111111111111111", "positions_angstrom": [[3.092, 1.121, 7.565], [0.554, 9.505, 10.147], [8.672, 2.981, 11.647], [7.209, 9.668, 11.12], [2.183, 6.984, 5.774], [3.866, 6.94, 7.814], [1.53, 2.145, 9.621], [10.035, 8.464, 9.394], [1.624, 1.119, 12.244], [9.058, 6.115, 8.483], [5.089, 8.641, 12.916], [5.565, 9.463, 7.406], [1.804, 0.98, 8.53], [0.318, 6.23, 10.567], [3.583, 2.873, 5.751], [0.832, 9.074, 6.412], [0.847, 3.534, 11.722], [8.568, 6.41, 6.972], [1.836, 10.038, 9.287], [7.041, 9.083, 7.968], [3.903, 4.361, 8.048], [1.204, 8.627, 11.362], [1.005, 6.893, 8.085], [4.42, 4.039, 6.533], [9.868, 6.897, 6.083], [5.291, 5.884, 9.885], [5.926, 2.09, 14.432], [9.535, 0.22, 5.404], [8.294, 2.97, 8.033], [3.442, 2.719, 11.212], [5.771, 9.679, 11.887], [8.001, 0.454, 5.937], [0.483, 0.132, 6.139], [3.167, 1.306, 5.96], [6.786, 10.088, 5.199], [8.024, 4.979, 6.35], [2.205, 6.636, 14.404], [8.803, 7.755, 14.877], [9.203, 8.357, 13.431], [7.524, 7.674, 7.214], [7.779, 2.079, 5.758], [0.487, 0.898, 7.585], [7.106, 9.027, 9.615], [10.043, 7.08, 12.794], [7.997, 10.326, 7.466], [5.934, 3.531, 6.74], [3.774, 6.914, 6.17], [7.317, 2.149, 11.806], [4.64, 3.293, 12.096], [4.521, 7.48, 11.957], [7.532, 3.424, 6.682], [4.497, 4.894, 12.286], [3.947, 5.738, 8.921], [5.308, 9.598, 5.809], [4.627, 8.132, 5.458], [0.841, 7.464, 6.561], [4.285, 0.281, 5.392], [7.535, 0.764, 10.944], [6.098, 8.118, 14.082], [10.142, 0.238, 10.584], [1.862, 2.438, 11.243], [4.343, 5.45, 5.706], [10.312, 6.874, 9.171], [4.33, 6.087, 11.221], [10.058, 0.651, 16.44], [2.085, 6.572, 12.75], [4.662, 2.648, 13.575], [2.981, 5.936, 10.241], [6.422, 3.159, 15.55], [1.712, 0.873, 5.327], [0.869, 7.122, 11.821], [4.357, 2.804, 17.344], [3.702, 3.066, 21.795], [6.644, 9.992, 19.445], [8.164, 2.276, 17.349], [8.903, 8.312, 23.749], [1.043, 2.931, 19.736], [10.2, 3.061, 23.377], [2.288, 8.314, 22.276], [4.952, 3.062, 23.379], [6.423, 10.062, 21.987], [9.962, 2.724, 16.364], [3.703, 6.751, 15.078], [8.952, 6.561, 21.791], [10.327, 6.521, 16.11], [8.902, 1.314, 23.749], [10.199, 6.561, 23.377], [10.201, 10.061, 23.378], [7.536, 1.312, 22.273], [1.497, 6.632, 19.376], [2.226, 8.469, 20.168], [4.519, 2.999, 19.57], [8.103, 4.771, 20.085], [8.952, 10.06, 21.792], [3.654, 8.315, 23.752], [8.426, 6.665, 19.445], [10.112, 3.47, 18.433], [3.653, 4.818, 23.753], [2.287, 4.815, 22.277], [5.022, 6.667, 19.741], [0.02, 8.475, 17.053], [0.844, 4.812, 23.799], [3.653, 1.315, 23.752], [8.903, 4.813, 23.75], [1.174, 6.564, 21.988], [10.213, 2.421, 14.34], [8.953, 3.062, 21.791], [6.096, 8.311, 23.797], [2.492, 1.425, 20.163], [6.425, 3.061, 21.988], [1.127, 5.832, 17.544], [4.951, 10.061, 23.378], [6.107, 1.736, 17.166], [7.358, 8.191, 20.237], [6.095, 1.311, 23.8], [6.539, 10.228, 17.47], [1.174, 3.062, 21.99], [1.174, 10.064, 21.989], [7.538, 4.812, 22.274], [7.428, 1.228, 20.221], [2.286, 1.313, 22.278], [10.283, 9.902, 19.791], [1.31, 10.32, 18.457], [7.536, 8.312, 22.274], [3.317, 10.053, 19.307], [1.268, 4.884, 20.343], [4.975, 4.758, 20.256], [3.702, 10.063, 21.794], [4.95, 6.561, 23.377], [6.423, 6.561, 21.987], [3.703, 6.565, 21.793], [8.871, 6.522, 17.522], [6.405, 3.17, 18.722], [0.845, 8.312, 23.801], [10.133, 9.678, 13.805], [1.488, 2.78, 16.6], [8.368, 2.833, 19.41], [9.385, 4.641, 15.694], [10.242, 7.702, 19.699], [0.845, 1.311, 23.801], [3.407, 6.501, 18.684], [6.095, 4.811, 23.799], [4.92, 8.806, 19.587], [3.365, 9.522, 17.235], [9.478, 2.238, 9.538], [1.244, 9.906, 16.38], [6.005, 2.939, 11.312], [1.388, 5.304, 14.889], [5.578, 0.813, 15.355], [4.713, 8.557, 15.699], [10.128, 1.028, 12.79], [3.901, 9.267, 13.923], [7.118, 1.725, 13.372], [6.496, 6.409, 18.471], [10.154, 1.449, 20.022], [8.224, 8.888, 12.181], [2.804, 4.247, 16.838], [8.668, 9.822, 18.81], [4.967, 0.917, 19.193], [1.276, 7.782, 15.046], [10.09, 4.41, 13.274], [2.712, 3.692, 18.815], [8.498, 9.444, 16.566], [7.297, 4.909, 16.832]]}, "structure_after_r2SCAN": {"cell_angstrom": [10.5, 10.5, 29.0], "elements": "O Si O Si O O O O O O Si O Si O O O O Si O Si O O O Si O O Si O O O O Si Si Si O O Si O Si O O O O O O O Si Si Si O Si O Si Si O Si O O O O Si O Si Si O O O O O O Si O O Hf O O Hf Hf Hf Hf O Hf O O Hf O Hf Hf Hf Hf O Hf O O O Hf O O Hf Hf O O O O O O O O O O O Hf Hf O O O O O Hf O Hf Hf O Hf Hf O O O Hf O O O O O O O Hf O O O O O O O Ca Po O O O Po Po O O O O O Po O O O Ca O Ca Ca", "tags": "01110011101001001010010001100110000011100011000111010000011110111111101121121222211212222111122112211222212212121121222121121112222112111112121111111111111111111111", "positions_angstrom": [[3.092, 1.121, 7.565], [0.456, 9.566, 10.122], [8.372, 2.876, 11.743], [6.955, 9.584, 11.111], [2.183, 6.984, 5.774], [3.866, 6.94, 7.814], [1.472, 2.161, 9.567], [9.991, 8.503, 9.333], [1.47, 1.197, 12.24], [9.058, 6.115, 8.483], [4.863, 8.662, 12.995], [5.565, 9.463, 7.406], [1.804, 0.98, 8.53], [0.298, 6.271, 10.532], [3.583, 2.873, 5.751], [0.832, 9.074, 6.412], [0.387, 3.412, 11.508], [8.568, 6.41, 6.972], [1.802, 10.062, 9.339], [7.041, 9.083, 7.968], [3.903, 4.361, 8.048], [1.002, 8.702, 11.406], [1.005, 6.893, 8.085], [4.42, 4.039, 6.533], [9.868, 6.897, 6.083], [5.299, 5.906, 9.883], [5.469, 1.962, 14.344], [9.535, 0.22, 5.404], [8.294, 2.97, 8.033], [3.119, 3.04, 11.177], [5.522, 9.664, 11.894], [8.001, 0.454, 5.937], [0.483, 0.132, 6.139], [3.167, 1.306, 5.96], [6.786, 10.088, 5.199], [8.024, 4.979, 6.35], [1.856, 6.562, 14.419], [8.456, 7.577, 14.708], [8.94, 8.268, 13.338], [7.524, 7.674, 7.214], [7.779, 2.079, 5.758], [0.487, 0.898, 7.585], [6.97, 8.979, 9.603], [9.843, 7.045, 12.698], [7.997, 10.326, 7.466], [5.934, 3.531, 6.74], [3.774, 6.914, 6.17], [7.025, 2.022, 11.814], [4.426, 3.307, 12.031], [4.461, 7.425, 12.043], [7.532, 3.424, 6.682], [4.564, 4.894, 12.29], [3.947, 5.738, 8.921], [5.308, 9.598, 5.809], [4.627, 8.132, 5.458], [0.841, 7.464, 6.561], [4.285, 0.281, 5.392], [7.367, 0.653, 10.999], [5.846, 8.311, 14.248], [10.043, 0.323, 10.505], [1.627, 2.474, 11.192], [4.343, 5.45, 5.706], [10.296, 6.912, 9.142], [4.337, 6.08, 11.22], [9.452, 0.514, 16.23], [1.897, 6.6, 12.768], [4.269, 2.555, 13.442], [2.986, 5.916, 10.251], [5.88, 3.039, 15.478], [1.712, 0.873, 5.327], [0.72, 7.169, 11.818], [3.801, 2.67, 17.25], [3.081, 2.86, 21.625], [6.044, 9.793, 19.296], [7.598, 2.112, 17.207], [8.281, 8.107, 23.58], [0.462, 2.73, 19.564], [9.578, 2.855, 23.208], [1.667, 8.108, 22.107], [4.33, 2.856, 23.209], [5.802, 9.856, 21.817], [9.428, 2.583, 16.234], [3.319, 6.656, 15.149], [8.33, 6.355, 21.622], [9.817, 6.388, 15.986], [8.281, 1.108, 23.579], [9.578, 6.355, 23.207], [9.579, 9.855, 23.208], [6.915, 1.106, 22.104], [0.913, 6.442, 19.266], [1.643, 8.272, 20.001], [3.98, 2.823, 19.486], [7.525, 4.595, 19.911], [8.33, 9.855, 21.622], [3.032, 8.109, 23.583], [7.84, 6.482, 19.275], [9.532, 3.305, 18.286], [3.032, 4.612, 23.584], [1.666, 4.609, 22.108], [4.451, 6.475, 19.592], [-0.592, 8.342, 16.895], [0.222, 4.606, 23.63], [3.032, 1.109, 23.582], [8.281, 4.607, 23.58], [0.553, 6.358, 21.819], [9.962, 2.352, 14.231], [8.332, 2.856, 21.621], [5.475, 8.105, 23.628], [1.876, 1.206, 20.008], [5.803, 2.855, 21.819], [0.565, 5.646, 17.442], [4.329, 9.855, 23.209], [5.537, 1.593, 17.062], [6.738, 7.978, 20.069], [5.474, 1.106, 23.63], [5.904, 10.03, 17.308], [0.552, 2.856, 21.82], [0.553, 9.858, 21.82], [6.916, 4.606, 22.104], [6.849, 1.017, 20.055], [1.665, 1.107, 22.108], [9.652, 9.712, 19.632], [0.7, 10.127, 18.314], [6.915, 8.106, 22.105], [2.719, 9.884, 19.174], [0.627, 4.68, 20.18], [4.453, 4.583, 20.155], [3.081, 9.857, 21.624], [4.329, 6.355, 23.208], [5.802, 6.355, 21.817], [3.081, 6.359, 21.624], [8.319, 6.333, 17.36], [5.846, 2.974, 18.627], [0.223, 8.106, 23.632], [9.801, 9.615, 13.741], [0.943, 2.647, 16.578], [7.797, 2.646, 19.267], [8.891, 4.494, 15.515], [9.652, 7.507, 19.543], [0.223, 1.105, 23.632], [2.829, 6.256, 18.543], [5.474, 4.605, 23.63], [4.317, 8.61, 19.415], [2.817, 9.473, 17.081], [9.477, 2.491, 9.625], [0.632, 9.773, 16.232], [5.718, 2.761, 11.226], [0.971, 5.227, 14.784], [5.048, 0.691, 15.227], [4.244, 8.532, 15.742], [9.944, 1.003, 12.682], [3.536, 9.163, 13.89], [6.736, 1.615, 13.371], [5.893, 6.238, 18.272], [9.547, 1.256, 19.845], [7.943, 8.741, 12.114], [2.244, 4.131, 16.822], [8.057, 9.603, 18.622], [4.388, 0.726, 19.09], [0.894, 7.688, 15.058], [9.732, 4.347, 13.189], [2.185, 3.521, 18.767], [7.884, 9.298, 16.338], [6.754, 4.779, 16.661]]}, "run_times": ["melt and quench of 2 cells with the learned potential PET-MAD, 64 runs (164 atoms): 1,978 to 8,835 s each on 4 vCPUs (AMD EPYC, Intel Xeon).", "r²SCAN relaxation, 127 runs (164 atoms): 495 to 2,556 s each on 16 vCPUs (AMD EPYC, Intel Xeon).", "HSE06 single point, 4 runs (164 atoms): 1,406 to 2,789 s each on 16 vCPUs (Intel Xeon)."]}